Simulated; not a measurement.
{"formula": "CdGaAsS", "space_group": "R3m", "property": "point defect", "of": {"defect": "interstitial H"}, "method": {"name": "r²SCAN supercell at one k-point, searched from several starting structures in PBEsol, corrected for its size, and set against HSE06's band edges", "program": "VASP 6.6.1, with our DFT code for the band edges and the permittivity, and pydefect 0.10.1 for the correction", "known_error": "Hydrogen's levels were 0.07 eV from measured ones on average in eight semiconductors; formation energies were 0.5 eV off for Schottky and Frenkel pairs, nearly all in halides, and a like calculation of neutral oxygen vacancies was 0.8 eV off."}, "notes": ["Charges from +1 to −1 were calculated, in a supercell of 48 atoms whose images lie 10.8 Å apart. There, at one mean-value k-point, away from Γ, VASP relaxed twelve defect structures with PBEsol, and then, with r²SCAN, the best at each charge that the defect held. A relaxation stops, often at its first step in the second functional, once it is predicted to gain under 4 meV more in the first or 8 meV in the second, and that gain is counted. One that runs out of steps may have up to 50 meV left. The size correction (after Kumagai and Oba) uses a static permittivity of 11.3 to 11.7 by axis.", "H₂ is taken as no richer than at 1000 K and 1 bar, and all else is at 0 K. Steam and hydrogen's other gaseous compounds are counted only as solids at 0 K, so in a crystal that hydrogen reduces easily the true formation energy is higher."], "caution": "Some of these results are doubtful; see the notes after them.", "values": {"host_band_gap_eV": 1.39, "stable_charges": [1, -1], "transition_levels": [{"charges": "+1/-1", "above_valence_band_eV": 1.28, "below_conduction_band_eV": 0.11}], "formation_energy_with_fermi_level_at_valence_band_top_eV": {"+1": 0.79, "-1": 3.34}, "formation_energy_with_fermi_level_in_mid_gap_eV": 1.49, "growth_for_these_energies": {"favours_the_defect": "most", "chemical_potentials_from_elements_at_0_K_eV": {"H": -0.71}, "in_equilibrium_with": ["H₂ gas at 1000 K and 1 bar"]}}, "structure": {"cell": {"a": 4.05, "c": 20.212}, "sites": [["Cd", "3a", 0, 0, 0], ["Ga", "3a", 0, 0, 0.4996], ["As", "3a", 0, 0, 0.8709], ["S", "3a", 0, 0, 0.3844]], "relaxed_in": "r²SCAN", "starting_structure": "a calculated one, made by putting other elements into a structure from the Materials Project or the Crystallography Open Database and relaxing it with the learned potential PET-OMat"}, "ground_state": {"method": "r²SCAN", "program": "our DFT code", "energy_above_hull_meV_per_atom": 12, "magnetic_order": "none"}, "notes_on_the_results": {"notes": ["Aligned by the mean electrostatic potential, HSE06's valence-band top lies 0.21 eV below r²SCAN's, and its conduction-band bottom 0.20 eV above r²SCAN's, whose gap is 0.98 eV with the supercell's settings. Unless it is said below, a deep level stays put while those edges move, so its depth changes by that edge's shift.", "The level (+1/−1) takes more than one electron at once (negative U), and there the charge 0 lies 0.10 eV higher by a hydrogen-like estimate.", "At a charge of +1, it has 1 As at 1.53 Å, and one Cd atom has moved 0.7 Å away from it. At a charge of −1, it has 1 Ga at 1.66 Å, and one Ga atom has moved 0.8 Å towards it.", "The level (+1/−1) lies so near the conduction-band bottom that the charge −1 may not be stable. Only its likeliest places were calculated, so a lower one may have been missed. Only the nearest neighbours are listed, so longer bonds may be left out.", "The remaining notes are on the crystal's structure and ground state.", "At its size, the gap in r²SCAN is typically 20 to 40% too narrow, by our tests, and can be under half the real one."]}, "run_times": {"this_property": ["Our DFT code, r²SCAN single point (4 atoms, 108 k-points): 4 s on 4 vCPUs (AMD EPYC 9R45).", "Our DFT code, HSE06 single point with band energies (4 atoms, 196 k-points, bands at 2 k-points): 58 s on 16 vCPUs (Intel Xeon).", "Our DFT code, r²SCAN single point with band energies (4 atoms, 196 k-points, bands at 4 k-points): 4 s on 4 vCPUs (AMD EPYC).", "Our DFT code, r²SCAN DFPT Γ-point phonons, permittivity and Born charges with their ground state (4 atoms, 256 k-points, further k-points of its own for the field's response): 25 s on 16 vCPUs (AMD EPYC).", "pydefect, finite-size charge corrections, 13 runs: 1 to 2 s each on 4 vCPUs (AMD EPYC), summing to 16 s.", "Its runs, timed or not, include those on the perfect crystal, and any on an element, but not those behind its hull of competing phases."]}}